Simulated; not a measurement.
{"material": "Rh on 4H-SiC(000-1)", "family": "contacts to silicon carbide", "design": {"semiconductor": "4H-SiC", "face": "(000-1)", "contact": "Rh"}, "name": "Rh on 4H-SiC(000-1)", "semiconductor": "4H-SiC", "semiconductor_face": "(000-1)", "contact": "Rh", "contact_structure": "fcc", "contact_space_group": "Fm-3m", "spin": "none, so any magnetic order is left out", "terminating_element": null, "segregated_element": null, "method": "Periodic cells of alternating semiconductor and contact, each with two interfaces and its own orientation of the contact, which takes the strain. The learned potential PET-MAD chose each cell's endings and arrangement. Our DFT code then relaxed all but the semiconductor's middle in r²SCAN (PAW, 480 eV). A barrier joins r²SCAN's Fermi level to the bulk's HSE06 band edges through the electrostatic potential in that middle, with spin–orbit coupling in the valence edge. It is the named face's, and the interface energy is the mean of that face's and the opposite one's. The interface energy is against the bulk semiconductor and the strained contact, whose strain energy is the learned potential's, at the chemical potentials given, which are in the middle of any range that is left free, and against the pure element for any added atoms. That with no reservoir has each cell at the potentials that favour it least, of those that the two crystals allow. A relaxation has settled once its forces are under 0.12 eV/Å and the next step promises under 0.03 eV, or once they are under 0.35 eV/Å and two steps have gained under 0.03 eV.", "check_against_measurements": {"summary": "This method failed its comparison with measurements on such contacts. Against 8 published barriers of cleanly laid or reacted contacts on bare 6H-SiC, it was 0.39 eV off (root mean square), and 0.18 eV too high on average. Seven more, on oxygen-covered 3C-SiC, were 0.71 eV too low. Over all 15, the difference between two contacts was 0.51 eV off, which is worse than the 0.41 eV of predicting none, and had the right sign in only 12 of 23 pairs that differ by 0.2 eV or more. Most compounds, and interface energies, are unchecked. The calculated gaps are 0.11 to 0.14 eV under the measured ones in Hara's thesis (Kyoto University). So these values are this method's, and aren't known to be a real contact's.", "properties": {}}, "notes": ["on this polar face the barrier is rough, as the potential's slope in the semiconductor's middle is followed in a straight line to the face", "every interface is clean and at 0 K; the search lets the outer 3 to 4 Å of each crystal mix, which for a reactive metal can take up most or all of the contact, as that may be only 11 Å thick", "the search is short and can miss the lowest arrangement, and the barriers have no image lowering or band bending", "the k-mesh is shifted to leave out the zone's centre, so states at a band's very edge aren't sampled; a negative barrier means that the Fermi level lies in the band, and its size is rough", "VASP supplied the band edges' small steps from the k-mesh to the true extrema, and the spin–orbit shift", "the search could add or remove outer atoms, so the element that meets the contact needn't be the one that usually ends this face"], "caution": "Some of these results are doubtful; see the notes after them.", "electron_barrier_eV": 1.21, "hole_barrier_eV": 1.92, "hse06_band_gap_eV": 3.14, "interface_energy_J_per_m2": -0.32, "interface_energy_with_no_reservoir_J_per_m2": 0.26, "values_are": "means over the cells", "cells_without_a_result": 0, "barrier_standard_error_eV": 0.27, "barrier_standard_error_is": "from the 0.27 eV by which such a contact's cells usually scatter", "chemical_potentials_against_the_elements_eV": {"Si": -0.36, "C": -0.36, "Rh": 0.0}, "cells": [{"contact_face": "(111)", "contact_strains_percent": [-0.9, -0.9], "area_angstrom2": 24.6, "formula": "C24Rh22Si29", "electron_barrier_eV": 1.21, "hole_barrier_eV": 1.92, "interface_energy_J_per_m2": -0.32, "rough_electron_barrier_at_the_opposite_face_eV": 1.97, "k_mesh": [6, 6, 1], "largest_force_eV_per_angstrom": 0.076, "relaxation_settled": true, "thickest_mixed_layer_angstrom": 0.9, "contact_atoms": 22, "contact_atoms_over_3.6_angstrom_from_the_semiconductors": 9, "structure_from_the_learned_potential": {"lattice_angstrom": [[4.614, 2.664, 0.0], [-4.614, 2.664, 0.0], [-0.766, 1.312, 35.433]], "species": ["Rh", "Rh", "Rh", "Rh", "Si", "Rh", "Rh", "Rh", "Si", "Si", "Si", "C", "C", "C", "Si", "Si", "Si", "C", "C", "C", "Si", "Si", "Si", "C", "C", "C", "Si", "Si", "Si", "C", "C", "C", "Si", "Si", "Si", "C", "C", "C", "Si", "Si", "Si", "C", "C", "C", "Si", "Si", "Si", "C", "C", "C", "Si", "Si", "Si", "C", "C", "C", "Si", "Si", "Si", "Rh", "Rh", "Rh", "Si", "Rh", "Rh", "Rh", "Rh", "Rh", "Rh", "Rh", "Rh", "Rh", "Rh", "Rh", "Rh"], "cartesian_positions_angstrom": [[0.796, 4.874, -15.028], [-1.534, 3.612, -15.019], [0.722, 2.23, -15.026], [-1.544, 0.91, -14.989], [-3.074, 3.563, -13.031], [4.105, 2.398, -12.718], [1.55, 3.251, -12.712], [-1.042, 2.374, -12.715], [-0.029, 5.314, -10.429], [1.54, 2.703, -10.427], [-1.506, 2.65, -10.426], [-3.074, 3.555, -9.83], [0.002, 3.555, -9.733], [-1.536, 0.891, -9.729], [-3.075, 3.555, -7.91], [0.001, 3.555, -7.865], [-1.537, 0.891, -7.864], [-3.076, 1.787, -7.248], [-1.545, 4.438, -7.248], [0.008, 1.775, -7.248], [0.004, 1.776, -5.358], [1.538, 4.446, -5.358], [-1.542, 4.44, -5.358], [1.538, 0.89, -4.714], [-1.538, 0.89, -4.721], [-0.0, 3.554, -4.72], [1.538, 0.888, -2.832], [-1.538, 0.888, -2.832], [0.0, 3.552, -2.832], [-1.538, 2.664, -2.209], [0.0, 0.0, -2.209], [1.538, 2.664, -2.209], [-1.538, 2.664, -0.315], [0.0, 0.0, -0.315], [1.538, 2.664, -0.315], [1.538, 0.888, 0.315], [-1.538, 0.888, 0.315], [0.0, 3.552, 0.315], [1.538, 0.888, 2.203], [-1.538, 0.888, 2.203], [0.0, 3.552, 2.203], [0.0, 1.776, 2.826], [1.538, 4.44, 2.826], [-1.538, 4.44, 2.826], [-0.004, 1.778, 4.718], [1.537, 4.434, 4.718], [-1.534, 4.441, 4.718], [1.538, 0.886, 5.329], [-1.538, 0.887, 5.369], [-0.001, 3.551, 5.371], [1.537, 0.886, 7.195], [0.0, 3.549, 7.267], [-1.538, 0.886, 7.264], [1.539, 2.646, 7.867], [-1.552, 2.668, 7.867], [-4.601, 2.668, 7.868], [0.281, 0.168, 9.735], [1.544, 2.334, 9.735], [-1.826, 2.821, 9.735], [-0.36, 1.989, 11.278], [1.524, 4.019, 11.276], [-1.171, 4.637, 11.278], [1.537, 0.887, 12.105], [0.001, 3.55, 13.658], [-0.046, 0.874, 13.827], [2.318, 2.262, 13.826], [-2.272, 2.183, 13.828], [-1.526, 3.551, 15.98], [0.761, 2.222, 15.996], [-3.844, 2.211, 15.982], [-1.544, 0.887, 16.094], [1.541, 0.883, 18.198], [-0.772, 2.223, 18.223], [3.854, 2.209, 18.166], [1.535, 3.547, 18.225]]}, "structure_relaxed_in_r2scan": {"lattice_angstrom": [[4.614, 2.664, 0.0], [-4.614, 2.664, 0.0], [-0.765, 1.313, 35.418]], "species": ["Rh", "Rh", "Rh", "Rh", "Si", "Rh", "Rh", "Rh", "Si", "Si", "Si", "C", "C", "C", "Si", "Si", "Si", "C", "C", "C", "Si", "Si", "Si", "C", "C", "C", "Si", "Si", "Si", "C", "C", "C", "Si", "Si", "Si", "C", "C", "C", "Si", "Si", "Si", "C", "C", "C", "Si", "Si", "Si", "C", "C", "C", "Si", "Si", "Si", "C", "C", "C", "Si", "Si", "Si", "Rh", "Rh", "Rh", "Si", "Rh", "Rh", "Rh", "Rh", "Rh", "Rh", "Rh", "Rh", "Rh", "Rh", "Rh", "Rh"], "cartesian_positions_angstrom": [[0.788, 4.885, -14.996], [-1.533, 3.594, -15.001], [0.745, 2.227, -15.017], [-1.542, 0.9, -14.984], [-3.071, 3.567, -12.999], [4.086, 2.392, -12.718], [1.545, 3.28, -12.71], [-1.019, 2.365, -12.712], [-0.027, 5.311, -10.419], [1.537, 2.696, -10.415], [-1.512, 2.649, -10.416], [-3.076, 3.552, -9.828], [-0.0, 3.552, -9.735], [-1.538, 0.888, -9.735], [-3.076, 3.552, -7.904], [-0.0, 3.552, -7.86], [-1.538, 0.888, -7.859], [-3.076, 1.783, -7.246], [-1.544, 4.436, -7.246], [0.006, 1.773, -7.247], [0.004, 1.774, -5.353], [1.538, 4.444, -5.353], [-1.542, 4.437, -5.353], [1.538, 0.888, -4.714], [-1.538, 0.888, -4.72], [-0.0, 3.552, -4.72], [1.538, 0.888, -2.832], [-1.538, 0.888, -2.832], [0.0, 3.552, -2.832], [-1.538, 2.664, -2.209], [0.0, 0.0, -2.209], [1.538, 2.664, -2.209], [-1.538, 2.664, -0.315], [0.0, 0.0, -0.315], [1.538, 2.664, -0.315], [1.538, 0.888, 0.315], [-1.538, 0.888, 0.315], [0.0, 3.552, 0.315], [1.538, 0.888, 2.203], [-1.538, 0.888, 2.203], [0.0, 3.552, 2.203], [0.0, 1.776, 2.826], [1.538, 4.44, 2.826], [-1.538, 4.44, 2.826], [-0.005, 1.777, 4.718], [1.537, 4.433, 4.718], [-1.535, 4.441, 4.718], [1.537, 0.887, 5.325], [-1.539, 0.886, 5.367], [-0.001, 3.55, 5.367], [1.535, 0.886, 7.188], [-0.002, 3.55, 7.265], [-1.54, 0.886, 7.265], [1.536, 2.645, 7.862], [-1.555, 2.671, 7.86], [-4.602, 2.67, 7.86], [0.296, 0.171, 9.72], [1.534, 2.316, 9.724], [-1.843, 2.828, 9.721], [-0.379, 1.979, 11.26], [1.533, 4.009, 11.263], [-1.174, 4.648, 11.253], [1.533, 0.888, 12.119], [0.01, 3.545, 13.718], [-0.032, 0.882, 13.843], [2.329, 2.248, 13.828], [-2.284, 2.186, 13.831], [-1.52, 3.551, 15.995], [0.763, 2.219, 16.003], [-3.829, 2.205, 16.004], [-1.528, 0.88, 16.094], [1.536, 0.883, 18.206], [-0.765, 2.233, 18.222], [3.851, 2.216, 18.2], [1.539, 3.545, 18.218]]}}], "notes_on_the_results": {"notes": ["a negative interface energy may mean that the two crystals gain by reacting, or may come from where a free chemical potential was put in its range. The barrier is that of the arrangements found, and another search could give a different one", "the search could add or remove atoms at the chemical potentials given, as if from a reservoir, and the interface energy includes what that gained; had the two crystals been their only source, with pure elements left over, the same cells would give 0.26 J/m², or less if those elements reacted in turn"]}, "run_times": ["structure search with the learned potential PET-MAD, 5 runs (75 to 181 atoms): 570 to 1,412 s each on 16 vCPUs (AMD EPYC, Intel Xeon).", "r²SCAN relaxation in our DFT code (75 atoms): 105 s on 16 vCPUs (Intel Xeon).", "r²SCAN single point in our DFT code (75 atoms): 341 s on 16 vCPUs (AMD EPYC)."]}